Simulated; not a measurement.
{"formula": "Bi4HgS7", "space_group": "Cm", "property": "Bader charges", "method": {"name": "r²SCAN+rVV10, with Bader's analysis of the density", "program": "our DFT code", "known_error": "In our tests on over 100 crystals, our DFT code's and VASP's mean charges of an element differed by 0.01 e in the median, and by about 0.3 e at most, in perchlorates, where our DFT code's match a calculation with all the electrons."}, "notes": ["Sites are numbered by element in the order of the structure's list, and are given only where an element's atoms differ by 0.05 e or more.", "A Bader charge is not an oxidation state: in a salt it's usually smaller, and in an alloy it also counts how the atoms share the space.", "Our own script averages the atoms' charges, and gives any maximum of the density on a bond between two like atoms of a non-metal or metalloid to those atoms.", "The values leave out spin–orbit coupling.", "The remaining notes are on the crystal's structure and ground state.", "The ground state's two gaps alone don't show whether spin–orbit coupling has inverted the bands.", "Without spin–orbit coupling, the gap in r²SCAN+rVV10 of a compound of Pb, Bi or Po can be far wider than the real one, as it is in PbTe and Bi₂Te₃.", "With spin–orbit coupling a gap in r²SCAN+rVV10 is usually too narrow, unless the bands are inverted, so it needn't be nearer the real one than the gap without."], "values": {"mean_charges_e": {"Bi": 1.37, "Hg": 0.6, "S": -0.87}, "charges_of_unlike_sites_e": {"S1": -0.78, "S2": -0.88, "S3": -0.88, "S4": -0.87, "S5": -0.98, "S6": -0.79, "S7": -0.91}, "mean_basin_volumes_Å3": {"Bi": 22.7, "Hg": 21.7, "S": 27.3}}, "structure": {"cell": {"a": 13.581, "b": 4.012, "c": 11.691, "beta": 107.56}, "sites": [["Bi", "2a", 0, 0, 0], ["Bi", "2a", 0.1531, 0, 0.4322], ["Bi", "2a", 0.3137, 0, 0.1582], ["Bi", "2a", 0.6711, 0, 0.7432], ["Hg", "2a", 0.9065, 0, 0.5674], ["S", "2a", 0.0319, 0, 0.7636], ["S", "2a", 0.2751, 0, 0.6532], ["S", "2a", 0.3458, 0, 0.9463], ["S", "2a", 0.5506, 0, 0.5171], ["S", "2a", 0.6556, 0, 0.0513], ["S", "2a", 0.7796, 0, 0.3744], ["S", "2a", 0.9612, 0, 0.2143]], "relaxed_in": "r²SCAN+rVV10", "starting_structure": "a calculated one from the Alexandria database"}, "ground_state": {"method": "r²SCAN+rVV10", "program": "our DFT code", "energy_above_hull_meV_per_atom": 24, "magnetic_order": "none"}, "run_times": {"this_property": ["Our DFT code, r²SCAN+rVV10 single point with Bader charges (12 atoms, 120 k-points): 18 s on 16 vCPUs (Intel Xeon)."]}}